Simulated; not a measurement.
{"formula": "YRh3P", "space_group": "I4mm", "property": "relaxed structure and formation energy", "method": {"name": "r²SCAN", "program": "dft", "known_error": "On compounds other than oxides and halides in our tests, it missed measured formation enthalpies by 0.06 eV per atom and volumes by 1.6% on average. Its competing phases and elements may have used any of our builds. Put on one zero, their energies agreed within 0.13 meV per atom in nine of ten, but about one magnetic run in fifty ended in another state."}, "notes": ["A learned potential took the relaxation's first steps, and DFT finished it. No distortion of lower symmetry was looked for, except any that an order of spins or orbitals brings, so the crystal may be unstable against one.", "The hull is built from a list of measured and predicted phases of these elements, in the same method. Most of those were relaxed by a learned potential and then loosely by DFT, which in a few left the potential's cell as it was.", "In our tests the cohesive energies of 22 transition metals missed by 0.4 eV per atom on average, and a compound carries its elements' errors in proportion.", "The states at the Fermi level are averaged over about 0.1 eV.", "A label such as Rh1 counts that element's sites, in the structure's order.", "The formation energy is relative to hcp Y (ferromagnetic in r²SCAN, unlike the real metal; the moments lower that metal by about 40 meV per Y atom), fcc Rh and black P (measured enthalpies usually start from red P or else from white P, which lies higher).", "Our list of phases has no other structure of this formula, so none was compared."], "values": {"formation_energy_eV_per_atom": -0.987, "energy_above_hull_meV_per_atom": 15, "cohesive_energy_eV_per_atom": 5.75, "band_gap_eV": 0.0, "states_at_fermi_level_per_eV_per_atom": 0.42, "unenhanced_sommerfeld_coefficient_mJ_per_K2_per_mol_of_atoms": 0.99, "density_g_per_cm3": 8.71, "volume_Å3_per_atom": 16.34, "magnetic_order": "none", "dimensions_of_bonding": 3, "is_polar": true, "nearest_neighbours_Å": {"Rh–P": 2.19, "Y–Rh": 2.92}, "neighbours": {"Y": "12 Rh (4 at 2.92, 4 at 3.21 and 4 at 3.32 Å) and 4 P at 3.12 Å [1 more P at 3.82 Å]", "Rh1": "1 P at 2.19 Å, 4 Rh at 2.70 Å and 4 Y at 2.92 Å", "Rh2": "2 P at 2.30 Å (119° apart), 6 Rh (2 at 2.70 and 4 at 2.81 Å) and 4 Y (2 at 3.21 and 2 at 3.32 Å)", "P": "5 Rh (1 at 2.19 and 4 at 2.30 Å) and 4 Y at 3.12 Å"}, "shortest_distances_of_other_pairs_Å": {"Y–Y": 3.97}, "lowest_mixture_of_other_formulas": [{"formula": "Y2Rh6P", "space_group": "Fm-3m", "share_of_atoms": 0.514, "formation_energy_eV_per_atom": -0.886, "structure_is_from": "Alexandria"}, {"formula": "Y6Rh20P13", "space_group": "P-3", "share_of_atoms": 0.371, "formation_energy_eV_per_atom": -1.153, "structure_is_by_analogy": true}, {"formula": "Y3Rh7P2", "space_group": "Cmmm", "share_of_atoms": 0.114, "formation_energy_eV_per_atom": -1.035, "structure_is_by_analogy": true}], "energy_above_that_mixture_meV_per_atom": 15}, "structure": {"cell": {"a": 3.968, "c": 10.38}, "sites": [["Y", "2a", 0, 0, 0], ["Rh", "2a", 0, 0, 0.4207], ["Rh", "4b", 0, 0.5, 0.2437], ["P", "2a", 0, 0, 0.6319]], "relaxed_in": "r²SCAN", "before_relaxation": {"source": "a calculated one from the Alexandria database", "space_group": "I4mm", "cell": {"a": 4.005, "c": 10.427}, "sites": [["Y", "2a", 0, 0, 0], ["Rh", "2a", 0, 0, 0.4215], ["Rh", "4b", 0, 0.5, 0.2439], ["P", "2a", 0, 0, 0.6327]]}}, "notes_on_the_results": {"notes": ["Through its 4 P, Y shares edges with 4 Y, and corners with 4 Y (Y–P–Y 128°). That count leaves out Rh.", "The relaxed crystal is itself among the listed phases, one from Alexandria.", "No lower state came from starting with parallel spins."]}, "run_times": {"relaxation_and_ground_state": ["The learned potential PET-MAD, first guess at the structure, which DFT may not use (5 atoms): 15 s on 4 vCPUs (Intel Xeon).", "r²SCAN single point, 5 runs (5 atoms): from 7 s (400 k-points, light settings) to 12 s (1,125 k-points) on 4 vCPUs (AMD EPYC), summing to 46 s.", "r²SCAN relaxation, 2 runs (5 atoms, 5 steps): 18 s (1,125 k-points) and 21 s (512 k-points) on 4 vCPUs (AMD EPYC).", "r²SCAN single point with band energies (5 atoms, 576 k-points, bands at 284 k-points): 23 s on 4 vCPUs (AMD EPYC).", "Together these used 8.2 vCPU-minutes."]}}